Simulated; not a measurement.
{"formula": "Sc4SbTe2Se", "space_group": "P2/m", "property": "optical response and colour of a metal", "method": {"name": "r²SCAN", "program": "dft", "known_error": "In our tests on 21 metals, its reflectance near 633 nm missed the measured one by 4 percentage points in the median, but by 19 to 28 in copper, TiN and AuAl₂, and in an earlier test by 38 in VN."}, "notes": ["The spectrum is that of independent particles, without local fields or spin–orbit coupling. The free electrons' damping isn't calculated, but taken as 0.1 eV. The transitions between bands are smeared by 0.1 eV, and their lifetimes, which would smooth peaks and dips, are left out.", "A reflectance is a flat surface's at normal incidence, and the colour is that of its mirror reflection in daylight. They and ε are means over polarisations. The film is free-standing and has that mean ε, and the sunlight is AM1.5G. The sphere is far smaller than the wavelength, and a value for a range is a mean over photon energy. The dip is the lowest clear local minimum from 390 to 750 nm, and its place is only rough.", "The lowest plasmon is taken as the first energy at which ε₁ rises through zero with an ε₂ under 2, or under 5 if that zero is sharp. The strongest peak of energy loss can lie far higher. Over 8 eV ε₁ often grazes zero, so the plasmon can be many eV wide, and another zero could have counted. Its energy hasn't been tested against measurement."], "values": {"unscreened_plasma_energy_of_free_electrons_eV": 3.24, "least_unscreened_plasma_energy_over_polarisations_eV": 2.72, "polarisation_of_plasmon_and_onset": "in the direction in which the crystal conducts best", "lowest_plasmon_eV": 16.55, "interband_onset_eV": null, "reflectance_percent": {"450 nm": 30, "550 nm": 30, "633 nm": 31, "650 nm": 31}, "permittivity_at_633_nm": {"ε1": 3.4, "ε2": 7.2}, "dip_in_reflectance": {"wavelength_nm": 490, "reflectance_percent": 28}, "interband_ε2": {"0.5 eV": 23, "0.75 eV": 18, "1 eV": 15, "1.25 eV": 11, "1.5 eV": 8.6, "2 eV": 7.0, "3 eV": 7.6, "5 eV": 7.5}, "colour_CIELAB": {"L*": 62, "a*": 1, "b*": 0, "C*": 1}, "sunlight_absorbed_by_an_opaque_piece_percent": 58, "daylight_through_a_10_nm_film_percent": 50, "width_of_hyperbolic_range_eV": 0.0, "absorption_of_a_small_sphere_in_water_um2_per_um3": {"400 to 700 nm": 16, "700 to 1350 nm": 13}, "mean_interband_ε2_from_800_to_2500_nm": 15}, "structure": {"cell": {"a": 7.073, "b": 4.074, "c": 7.126, "beta": 109.24}, "sites": [["Sc", "2m", 0.2727, 0, 0.7804], ["Sc", "2n", 0.2561, 0.5, 0.2281], ["Sb", "1a", 0, 0, 0], ["Te", "1f", 0, 0.5, 0.5], ["Te", "1g", 0.5, 0, 0.5], ["Se", "1e", 0.5, 0.5, 0]], "relaxed_in": "r²SCAN", "starting_structure": "a calculated one from the Alexandria database"}, "ground_state": {"method": "r²SCAN", "program": "dft", "energy_above_hull_meV_per_atom": 60, "magnetic_order": "none"}, "notes_on_the_results": {"notes": ["The free electrons' plasma energy is 3.24 eV (3.6 along b, 3.3 at 18° from a and 2.7 at 37° from c). The plasmon is given for light polarised in the direction in which the crystal conducts best. That polarisation's ε₁ first rises through zero at 1.46 eV, but with an ε₂ of 6.3 that is too damped to count as a plasmon. The lowest zero that is sharp, or has little loss, is the plasmon at 16.55 eV.", "Up to 8 eV, the mean ε₂ of the transitions between bands has a local peak of 9.8 at 4.1 eV. For light polarised in the direction in which the crystal conducts best, the ε₂ of the transitions between bands is already over 1 at 0.3 eV, the lowest energy that is looked at, so no onset is given. A clear window, in which it stays under 1 just above the plasmon, is looked for only where the plasmon lies under 5 eV.", "At 633 nm, depending on the polarisation, the reflectance runs from 29 to 33%, a contrast of 4 points.", "The absorption of a small sphere of it in water has no strong, clear peak between 0.5 and 5 eV, but rises to 51 μm² per μm³ by 5 eV. The sphere's plasmon needs ε₁ near −3.5 and a small ε₂.", "From 0.57 eV to 1.39 eV, ε₁ is negative for one polarisation and positive for another, and that is the widest of several such stretches. But to count as hyperbolic it has to be larger in size than ε₂ in both, and no such range is 0.05 eV wide. Within that stretch it comes nearest at 0.68 eV, where ε is −33 + 15i along b and 12 + 17i perpendicular to the ab plane."]}, "run_times": {"this_property": ["r²SCAN single point with independent-particle optics (8 atoms, 324 k-points, 129 bands, k·p interpolation between the k-points): 3.4 min on 4 vCPUs (AMD EPYC)."]}}